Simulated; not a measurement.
{"formula": "PrPdZn", "space_group": "P-62m", "property": "Raman spectrum", "method": {"name": "harmonic modes at Γ, from force constants by perturbation theory in r²SCAN", "program": "Our DFT code, with our own scripts for the modes and their symmetries", "known_error": "In our tests on 8 metals, half of 23 measured Raman lines were met within 2.1%, but three were 13 to 15% off."}, "notes": ["The lines' areas aren't calculated.", "The k-points can move a metal's low modes far: in our tests a denser mesh raised one by half in one metal, and made a large imaginary one real in another.", "Our tests of these vibrations against measurement had no crystal with a partly filled 4f shell in the core.", "The remaining notes are on the crystal's structure and ground state.", "A real form can lie above another if it is made at high pressure or temperature. DFT can also misrank two forms, as r²SCAN puts rutile above anatase, and hcp Co above bcc.", "Pr is calculated as trivalent, with its 4f electrons held in the core, so their moment and levels are left out. Its PAW file is pslibrary's, regenerated with an added f projector that was set by agreement with VASP."], "caution": "Some of these results are doubtful; see the notes after them.", "structure": {"cell": {"a": 7.441, "c": 3.984}, "sites": [["Pr", "3f", 0.4101, 0, 0], ["Pd", "1a", 0, 0, 0], ["Pd", "2d", "1/3", "2/3", 0.5], ["Zn", "3g", 0.7617, 0, 0.5]], "relaxed_in": "r²SCAN", "starting_structure": "a calculated one from the Materials Project"}, "values": {"lines_allowed_by_symmetry": 10, "strongest_line_cm-1": null, "strongest_line_percent_of_area": null, "strongest_line_efficiency_1e-9_per_cm_per_sr": null, "total_efficiency_1e-9_per_cm_per_sr": null, "lines": [{"frequency_cm-1": 67, "symmetry": "E′", "kinetic_energy_and_motion": "Pd 47%, Pr 38%, Zn 15%"}, {"frequency_cm-1": 80, "symmetry": "A1′", "kinetic_energy_and_motion": "Pr 73%, Zn 27%"}, {"frequency_cm-1": 81, "symmetry": "E′", "kinetic_energy_and_motion": "Pd 47%, Zn 38%, Pr 15%"}, {"frequency_cm-1": 88, "symmetry": "E″", "kinetic_energy_and_motion": "Pr 100%"}, {"frequency_cm-1": 101, "symmetry": "E′", "kinetic_energy_and_motion": "Pd 76%, Zn 19%"}, {"frequency_cm-1": 117, "symmetry": "E′", "kinetic_energy_and_motion": "Pr 41%, Pd 32%, Zn 27%"}, {"frequency_cm-1": 126, "symmetry": "E″", "kinetic_energy_and_motion": "Zn 100%"}, {"frequency_cm-1": 128, "symmetry": "E′", "kinetic_energy_and_motion": "Pr 44%, Zn 36%, Pd 20%"}, {"frequency_cm-1": 132, "symmetry": "E′", "kinetic_energy_and_motion": "Zn 45%, Pd 44%"}, {"frequency_cm-1": 141, "symmetry": "A1′", "kinetic_energy_and_motion": "Zn 73%, Pr 27%"}], "optical_modes_by_where_symmetry_allows_them": {"Raman": "2A1′ + 2E″", "infrared": "3A2″", "Raman and infrared": "6E′", "neither Raman nor infrared": "A1″ + 2A2′"}}, "ground_state": {"method": "r²SCAN", "program": "our DFT code", "energy_above_hull_meV_per_atom": 15, "magnetic_order_without_4f_moments": "none"}, "notes_on_the_results": {"notes": ["In r²SCAN the crystal has no gap, so any laser would be in resonance.", "A separate calculation of its harmonic spectrum, by frozen waves, found no imaginary mode at its own wavevectors.", "The remaining notes are on the crystal's structure and ground state.", "The crystal lies 15 meV per atom above another structure of this formula, one built by analogy with a form of LaPdZn, in space group Pnma."]}, "run_times": {"this_property": ["Our DFT code, r²SCAN DFPT Γ-point phonons with their ground state (9 atoms, 637 k-points): 28 min on 16 vCPUs (Intel Xeon)."]}}